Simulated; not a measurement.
{"formula": "C8H5N4NaO4", "space_group": "P-1", "property": "effective masses", "method": {"name": "r²SCAN+rVV10 without spin–orbit coupling or phonons, as the bare bands' conductivity masses, averaged over each edge's carriers at 300 K", "program": "The DFT code and BoltzTraP2 26.3.1"}, "notes": ["A carrier's mass is the harmonic mean over directions.", "The distance to the next band is the least at one k-point, among the states within 0.1 eV of the edge.", "A density-of-states mass gives the effective density of states at 300 K, and can lie under the conductivity mass where a band isn't parabolic.", "Values are capped at 50 mₑ. A heavier mass is only rough, and the interpolation's noise can make it far too light.", "Coordinates of k are in the reciprocal axes of the conventional cell.", "The remaining notes are on the crystal's structure and ground state.", "The gap in r²SCAN+rVV10 is typically 20 to 30% too narrow, by our tests."], "caution": "Some of these results are doubtful; see the notes after them.", "structure": {"cell": {"a": 3.554, "b": 10.099, "c": 14.516, "alpha": 108.26, "beta": 96.14, "gamma": 91.29}, "sites": [["Na", "1a", 0, 0, 0], ["Na", "1b", 0, 0, 0.5], ["C", "2i", 0.0439, 0.4638, 0.2263], ["C", "2i", 0.0668, 0.727, 0.2834], ["C", "2i", 0.1079, 0.5776, 0.7021], ["C", "2i", 0.1357, 0.3588, 0.1329], ["C", "2i", 0.1321, 0.5958, 0.2196], ["C", "2i", 0.1934, 0.7192, 0.713], ["C", "2i", 0.2023, 0.4787, 0.6161], ["C", "2i", 0.2844, 0.5776, 0.1283], ["O", "2i", 0.0823, 0.2328, 0.1076], ["O", "2i", 0.394, 0.6663, 0.0935], ["O", "2i", 0.4705, 0.0512, 0.9034], ["O", "2i", 0.4877, 0.1198, 0.4544], ["N", "2i", 0.0025, 0.8354, 0.3346], ["N", "2i", 0.2862, 0.4345, 0.0806], ["N", "2i", 0.2801, 0.8332, 0.7192], ["N", "2i", 0.2882, 0.3974, 0.5468], ["H", "2i", 0.385, 0.3914, 0.014], ["H", "2i", 0.4207, -0.0166, 0.8382], ["H", "2i", 0.487, 0.8602, 0.1078], ["H", "2i", 0.4997, 0.1049, 0.3856], ["H", "2i", 0.5463, 0.7808, 0.5182]], "relaxed_in": "r²SCAN+rVV10", "starting_structure": "a measured one from the Crystallography Open Database"}, "values": {"electron_mass_mₑ": 6.6, "electron_masses_by_direction_mₑ": {"at 12° from a": 3.0, "at 18° from c": 8.5, "normal to the ac plane": "over 50"}, "electron_mass_within_layers_mₑ": 5.8, "electron_density_of_states_mass_mₑ": 6.3, "effective_density_of_conduction_states_at_300_K_per_cm3": 3.9e+20, "conduction_bottom_at": "zone-boundary point k = (0, 0.5, −0.5)", "distance_to_the_next_conduction_band_eV": 0.0, "hole_mass_mₑ": 19, "hole_masses_by_direction_mₑ": {"at 16° from a": 8.1, "at 8° from [101]": 39, "normal to the ac plane": "over 50"}, "hole_mass_within_layers_mₑ": 16, "hole_density_of_states_mass_mₑ": 13, "effective_density_of_valence_states_at_300_K_per_cm3": 1.2e+21, "valence_top_at": "zone-boundary point k = (0, 0.5, 0)", "distance_to_the_next_valence_band_eV": 0.0}, "ground_state": {"method": "r²SCAN+rVV10", "program": "dft", "energy_above_hull_meV_per_atom": 246, "magnetic_order": "none"}, "notes_on_the_results": {"notes": ["Electrons, whose edge lies at the zone-boundary point k = (0, 0.5, −0.5): 3.02 mₑ at 12° from a, 8.51 at 18° from c and 260 normal to the ac plane, with a harmonic mean of 6.64. Within the layers the mass runs from 3.10 mₑ at 3° from a to 48.6 at 23° from the normal to the ac plane, with a harmonic mean of 5.84. Their density-of-states mass, with all bands and valleys, is 6.25 mₑ. At the edge's own wavevector, the next band lies 0.07 eV higher. Among the states within 0.1 eV of the edge, that vertical distance falls to zero.", "Holes, whose edge lies at the zone-boundary point k = (0, 0.5, 0): 8.06 mₑ at 16° from a, 39.3 at 8° from [101] and 140 normal to the ac plane, with a harmonic mean of 19.1. Within the layers the mass runs from 8.49 mₑ at 6° from a to 100 at 23° from the normal to the ac plane, with a harmonic mean of 15.7, or 14.5 with the heavier counted as 50. Their density-of-states mass, with all bands and valleys, is 12.9 mₑ. At the edge's own wavevector, the next band lies 0.05 eV lower. Among the states within 0.1 eV of the edge, that vertical distance falls to zero.", "The remaining notes are on the crystal's structure and ground state.", "Its volume ends 6% smaller than in the measured structure from which it began. The calculation leaves out thermal and zero-point expansion."], "on_the_method": {"known_error": "We have no test on bands as narrow as its electrons' and holes', whose masses depend strongly on the functional, and whose real carriers often hop as small polarons."}}, "run_times": {"this_property": ["r²SCAN+rVV10 single point with band energies, 4 runs (44 atoms, 24 k-points): from 16 s (bands at 62 k-points) to 62 s (bands at 320 k-points) on 16 vCPUs (AMD EPYC), summing to 2.9 min.", "BoltzTraP2, band interpolation and Boltzmann transport (44 atoms, 4 bands, 214 irreducible k-points): 2 s on 4 vCPUs (Intel Xeon).", "Together these used 46 vCPU-minutes."]}}